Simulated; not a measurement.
{"formula": "Ba(N3)2", "space_group": "P2_1/m", "property": "relaxed structure and ground state", "method": {"name": "RPBE", "program": "dft", "in_general": "The crystal is relaxed with density functional theory in a plane-wave PAW code, using RPBE, a GGA functional, with spin. DFT starts from a learned potential's guess (PET-MAD or PET-OMat) where that lies near the starting structure, and from the starting structure too where the guess goes far. A few collinear magnetic orders are tried wherever a moment survives, and the relaxation keeps the starting symmetry unless such an order lowers it. All this is at 0 K, for perfectly ordered crystals, without zero-point energy, spin–orbit coupling, a Hubbard U or long-range dispersion forces."}, "values": {"volume_Å3_per_atom": 18.14, "density_g_per_cm3": 2.89, "formation_energy_eV_per_atom": -0.04, "band_gap_eV": 3.87, "least_direct_gap_eV": 3.87, "magnetic_order": "none"}, "structure": {"cell": {"a": 5.62, "b": 4.508, "c": 10.143, "beta": 98.63}, "sites": [["Ba", "2e", 0.1777, 0.25, 0.2238], ["N", "2e", 0.1387, 0.25, 0.8989], ["N", "2e", 0.3451, 0.25, 0.8841], ["N", "2e", 0.5505, 0.25, 0.8714], ["N", "2e", 0.719, 0.25, 0.3483], ["N", "2e", 0.7471, 0.25, 0.4665], ["N", "2e", 0.7745, 0.25, 0.5851]], "relaxed_in": "RPBE", "starting_structure": "a measured one from the Crystallography Open Database", "before_relaxation": {"space_group": "P2_1/m", "cell": {"a": 5.448, "b": 4.399, "c": 9.613, "beta": 99.64}, "sites": [["Ba", "2e", 0.1712, 0.25, 0.2179], ["N", "2e", 0.1389, 0.25, 0.9044], ["N", "2e", 0.3509, 0.25, 0.8921], ["N", "2e", 0.562, 0.25, 0.8822], ["N", "2e", 0.7114, 0.25, 0.3358], ["N", "2e", 0.7412, 0.25, 0.4589], ["N", "2e", 0.7743, 0.25, 0.5831]]}}, "measured": ["Measured at an unlisted temperature: a = 5.448 Å, b = 4.399 Å, c = 9.613 Å and β = 99.64° (Reckeweg and Simon, Zeitschrift für Naturforschung B 58, 1097, 2003; COD 7222769). The relaxed volume is 11.9% larger. In the measured cell, the relaxed fractional coordinates put every atom within 0.12 Å of its measured place."], "notes_on_the_results": {"notes": ["Relaxed Ba(N₃)₂: space group P2_1/m, 14 atoms in the primitive cell, 18.14 Å³ per atom, 2.89 g/cm³", "Neighbours: Ba has 9 N at 2.96 to 3.27 Å [7 more N at 3.70 to 3.79 Å]. N1 has 1 N at 1.19 Å and 3 Ba (2 at 3.02 and 1 at 3.27 Å). N2 and N5 have 2 N at 1.18 to 1.19 Å (179 to 180° apart). N3, N4 and N6 have 1 N at 1.18 to 1.19 Å and 2 Ba at 2.96 to 3.11 Å.", "Formation energy: −0.040 eV per atom, from bcc Ba (space group Im-3m) and N₂ molecules.", "Magnetism: no moments survive from a start with parallel spins.", "Band gap (RPBE): 3.87 eV, direct, at Γ."]}, "run_times": {"this_calculation": ["RPBE single point, 2 runs (14 atoms): 5 s (150 k-points) and 16 s (48 k-points, spin-polarised) on 4 vCPUs.", "RPBE relaxation (14 atoms, 48 k-points, 12 steps): 57 s on 4 vCPUs (Intel Xeon).", "RPBE single point with band energies, 2 runs (14 atoms, 50 k-points): 6 s (bands at 5 k-points) and 17 s (bands at 91 k-points) on 4 vCPUs (Intel Xeon).", "Together these used 6.7 vCPU-minutes."]}}